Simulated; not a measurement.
{"formula": "ScUZr2N4", "space_group": "P2/m", "property": "relaxed structure and formation energy", "method": {"name": "r²SCAN", "program": "dft", "known_error": "On compounds of Pa to Cm in our tests, with or without rVV10, it missed over 50 measured formation enthalpies by 0.07 to 0.08 eV per atom and 147 volumes by 2.2% on average. Its competing phases and elements may have used any of our builds. Put on one zero, their energies agreed within 0.13 meV per atom in nine of ten, but about one magnetic run in fifty ended in another state."}, "notes": ["A learned potential took the relaxation's first steps, and DFT finished it. No distortion of lower symmetry was looked for, except any that an order of spins or orbitals brings, so the crystal may be unstable against one.", "The values with spin–orbit coupling rest on a further run, with no atom moved and the spins started along c. All the others leave it out. With Pa to Cm we haven't tested the coupling's effect on the formation energy against measurement, and it can differ much between functionals and between programs.", "The hull is built from a list of measured and predicted phases of these elements, in the same method. Most of those were relaxed by a learned potential and then loosely by DFT, which in a few left the potential's cell as it was.", "In our tests the cohesive energies of 22 transition metals missed by 0.4 eV per atom on average, and a compound carries its elements' errors in proportion.", "In our tests the cohesive energies of Th to Cm missed by up to 1 eV per atom.", "The states at the Fermi level are averaged over about 0.1 eV.", "A label such as Zr1 counts that element's sites, in the structure's order.", "Our list of phases has no other structure of this formula, so none was compared.", "A partly filled 5f shell has several states in r²SCAN, and a calculation can end in one that is up to 0.1 eV per atom above the lowest, with another gap and another ranking of the magnetic orders. In our tests, r²SCAN's volumes for metals with moments on uranium ran from 4% too small to 7% too large. In our tests against measurement, r²SCAN bound U₂N₃ too strongly, by 0.12 to 0.15 eV per atom, though it had UN's formation energy right.", "The moments on uranium are the spins alone, without the orbital moment, which opposes the spin and is usually as large or larger. The real moments on uranium, and their order, may be quite different, and in many such metals they vanish.", "Uranium has no stable isotope, so this crystal is radioactive.", "r²SCAN can give a metal moments that are too large, or that the real one lacks, and can choose the wrong order."], "caution": "Some of these results are doubtful; see the notes after them.", "structure": {"cell": {"a": 5.658, "b": 3.282, "c": 5.706, "beta": 108.79}, "sites": [["Sc", "1a", 0, 0, 0], ["U", "1f", 0, 0.5, 0.5], ["Zr", "1e", 0.5, 0.5, 0], ["Zr", "1g", 0.5, 0, 0.5], ["N", "2m", 0.2559, 0, 0.7631], ["N", "2n", 0.2485, 0.5, 0.247]], "relaxed_in": "r²SCAN", "before_relaxation": {"source": "a calculated one from the Alexandria database", "space_group": "P2/m", "cell": {"a": 5.68, "b": 3.299, "c": 5.698, "beta": 109.13}, "sites": [["Sc", "1a", 0, 0, 0], ["U", "1f", 0, 0.5, 0.5], ["Zr", "1e", 0.5, 0.5, 0], ["Zr", "1g", 0.5, 0, 0.5], ["N", "2m", 0.2489, 0, 0.7559], ["N", "2n", 0.2447, 0.5, 0.2491]]}}, "values": {"formation_energy_eV_per_atom": -1.906, "energy_above_hull_meV_per_atom": 40, "cohesive_energy_eV_per_atom": 6.91, "band_gap_eV": 0.0, "states_at_fermi_level_per_eV_per_atom": 0.28, "unenhanced_sommerfeld_coefficient_mJ_per_K2_per_mol_of_atoms": 0.67, "density_g_per_cm3": 8.63, "volume_Å3_per_atom": 12.54, "magnetic_order": "antiferromagnetic", "kind_of_order_is_decided_in_this_method": true, "net_moment_μB_per_formula_unit": 0.0, "formation_energy_with_spin_orbit_eV_per_atom": -1.92, "band_gap_with_spin_orbit_eV": 0.0, "states_at_fermi_level_with_spin_orbit_per_eV_per_atom": 0.36, "dimensions_of_bonding": 3, "is_polar": false, "nearest_neighbours_Å": {"Sc–N": 2.28, "Zr–N": 2.29, "U–N": 2.32}, "neighbours": {"Sc": "6 N (2 at 2.28 and 4 at 2.32 Å), 6 Zr (4 at 3.27 and 2 at 3.31 Å), 2 Sc at 3.28 Å and 4 U at 3.29 Å [ScN₆ octahedron]", "U": "6 N (2 at 2.32 and 4 at 2.38 Å), 6 Zr (4 at 3.27 and 2 at 3.31 Å), 2 U at 3.28 Å and 4 Sc at 3.29 Å [UN₆ octahedron]", "Zr1": "6 N (4 at 2.29 and 2 at 2.30 Å), 4 Sc at 3.27 Å, 6 Zr (2 at 3.28 and 4 at 3.29 Å) and 2 U at 3.31 Å [ZrN₆ octahedron]", "Zr2": "6 N at 2.34 Å, 4 U at 3.27 Å, 6 Zr (2 at 3.28 and 4 at 3.29 Å) and 2 Sc at 3.31 Å [ZrN₆ octahedron]", "N1": "1 Sc at 2.28 Å, 3 Zr (2 at 2.29 and 1 at 2.34 Å) and 2 U at 2.38 Å", "N2": "3 Zr (1 at 2.30 and 2 at 2.34 Å), 1 U at 2.32 Å and 2 Sc at 2.32 Å"}, "lowest_mixture_of_other_formulas": [{"formula": "ScZrN2", "space_group": "P4/mmm", "share_of_atoms": 0.5, "formation_energy_eV_per_atom": -2.106, "structure_is_from": "OQMD"}, {"formula": "UZrN2", "space_group": "R-3m", "share_of_atoms": 0.5, "formation_energy_eV_per_atom": -1.786, "structure_is_from": "the Materials Project"}], "energy_above_that_mixture_meV_per_atom": 40}, "notes_on_the_results": {"notes": ["Through its 6 N, Sc shares edges with 2 Sc, 4 U and 6 Zr, and corners with 6 Zr. Through its 6 N, U shares edges with 4 Sc, 2 U and 6 Zr, and corners with 6 Zr. Through its 6 N, Zr1 shares edges with 4 Sc, 2 U and 6 Zr, and corners with 6 U. Through its 6 N, Zr2 shares edges with 2 Sc, 4 U and 6 Zr, and corners with 6 Sc.", "The formation energy is relative to hcp Sc (ferromagnetic in r²SCAN, unlike the real metal; the moments lower that metal by about 40 meV per Sc atom), α-U, ω-Zr (lower in r²SCAN than its usual form) and N₂ molecules.", "It has no gap, as the valence and conduction bands overlap, by at least 0.66 eV. DFT can miss strong correlation in the 5f bands of uranium, so the real states at the Fermi level may be quite different.", "With spin–orbit coupling it has no gap, as the valence and conduction bands overlap by at least 0.56 eV. Without it there is none, as they overlap by at least 0.66 eV. The two overlaps come from different k-points, so a change in them needn't all be the coupling's."]}, "run_times": {"relaxation_and_ground_state": ["The learned potential PET-OMat, first guess at the structure, which DFT may not use (8 atoms): 7 s on 4 vCPUs (AMD EPYC).", "r²SCAN single point, 2 runs (8 atoms): 18 s (420 k-points, light settings) and 20 s (96 k-points, spin-polarised) on 4 vCPUs (Intel Xeon).", "r²SCAN single point, 14 runs (spin-polarised): from 10 s (8 atoms, 420 k-points, light settings) to 43 s (32 atoms, 105 k-points, light settings) on 16 vCPUs (Intel Xeon), summing to 5.2 min.", "r²SCAN relaxation, 3 runs (spin-polarised): from 1.9 min (8 atoms, 384 k-points, 8 steps) to 3.8 min (16 atoms, 192 k-points, 7 steps) on 16 vCPUs (Intel Xeon), summing to 7.9 min.", "r²SCAN single point with band energies, 3 runs (16 atoms, 486 k-points, spin-polarised): from 45 s (bands at 15 k-points) to 91 s (bands at 305 k-points) on 16 vCPUs (Intel Xeon), summing to 3.1 min.", "r²SCAN single point with density of states (16 atoms, 120 k-points, 960-point k-mesh for the density of states, spin-polarised): 36 s on 16 vCPUs (Intel Xeon).", "r²SCAN+SOC single point with density of states (16 atoms, 120 k-points, 960-point k-mesh for the density of states): 2.7 min on 16 vCPUs (Intel Xeon).", "r²SCAN+SOC single point with band energies (16 atoms, 120 k-points, bands at 14 k-points): 58 s on 16 vCPUs (Intel Xeon).", "Together these used 5.5 vCPU-hours."]}}